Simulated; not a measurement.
{"material": "monolayer α-In₂Se₃ (tetrahedral In down) on Ir(100)", "family": "contacts to monolayer semiconductors", "design": {"channel": "tetra-down-In2Se3", "contact": "Ir", "face": "(100)"}, "system": "monolayer α-In₂Se₃ (tetrahedral In down) on Ir(100)", "channel": "α-In₂Se₃ (tetrahedral In down)", "contact": "Ir", "contact_structure": "fcc", "contact_face": "(100)", "method": "One unstrained sheet on a slab of the contact, relaxed in r²SCAN+rVV10 by our DFT code, with 0.1 eV of Gaussian smearing, from a structure that the learned potential PET-MAD had chosen and relaxed. The free sheet's HSE06 band edges, with spin–orbit shifts from r²SCAN in VASP, are placed by the electrostatic potential at the sheet's innermost atoms. The values are the cells' weighted mean.", "check_against_measurements": {"summary": "Against published spectra of 18 monolayers on clean conductors (such as those of Bruix et al.), hole barriers were 0.20 eV off (root mean square, and 0.64 at worst), and the change from one channel to another 0.13 eV off, while three monolayer transistors' electron barriers (Xing et al. and Liu et al.) were 0.16 to 0.63 eV under the calculated ones. The change from one contact to another is much less sure: in those spectra it was 0.23 eV off, no better than predicting no change (0.20), and in devices, mostly of thicker flakes that were calculated as one sheet, it was 0.34 eV off against 0.42, a gain that rests on one laboratory's series, with only 5 of 14 large calculated changes measured at half their size or more. One more measured contact gave no result, as its relaxation didn't settle. A later comparison, with one spectrum each of MoSSe, WSSe, PtTe₂, phosphorene, arsenene and PbI₂ (such as that of Sakano et al.), was worse: their hole barriers were 0.38 eV off (0.73 for phosphorene), and a change of channel 0.41 eV, against 0.73 for predicting none. Beyond those, only the dichalcogenides of Mo and W, PtSe₂, InSe and GaSe were compared. The other properties, the metallic compounds and most of the other contacts weren't.", "properties": {"electron barrier": {"bar": "missed, with an error of 0.23 eV in a change of contact in spectra, against 0.20 for predicting no change, though it met the bar in devices and, over all the spectra, for a change of channel", "least_change_taken_as_resolved": "0.45 eV"}, "hole barrier": {"bar": "missed, with an error of 0.23 eV in a change of contact in spectra, against 0.20 for predicting no change, though it met the bar in devices and, over all the spectra, for a change of channel", "least_change_taken_as_resolved": "0.45 eV"}}, "failed": {"a barrier's change between two contacts, against spectra": "an error in a change of 0.23 eV, against a bar of 0.40 and 0.20 for predicting no change, though it beat that against devices"}}, "limits": "This is an ideal, clean and static contact to an undoped sheet, unlike a metal that is evaporated straight onto one. The free sheet's edges are moved rigidly, which leaves out the contact's screening of the gap and the mixing of their states. Barriers read from transistors can be far lower. Only pure Fe, Co and Ni have spin, and no charge density wave is looked for, though a contact's free top layer can relax into one. The sheet can shift one thin slab's work function by up to about 0.3 eV.", "notes": ["its edges are moved with the potential at its middle, so once carriers enter a band that lies on one side, the barriers can be off by about 0.3 eV"], "caution": "Some of these results are doubtful; see the notes after them.", "definitions": "The electron barrier is the sheet's conduction edge less the Fermi level, and the hole barrier the Fermi level less its valence edge. The spacing is between the two facing planes of atoms. The work of separation parts the two without letting either relax.", "free_sheet": {"structure": "α", "lattice_A": [4.028, 4.028], "ionisation_energy_eV": 5.498, "electron_affinity_eV": 3.96}, "values": {"electron_barrier_eV": 0.11, "hole_barrier_eV": 1.427, "work_function_of_slab_underside_eV": 5.741, "vacuum_level_change_on_adding_sheet_eV": -0.413, "rigid_work_of_separation_J_per_m2": 2.545, "spacing_between_outer_planes_A": 2.113}, "cells": [{"contact_thickness": "5 planes", "contact_strains": [0.0295, -0.0093], "area_A2": 112.4, "weight": 0.5, "values": {"electron_barrier_eV": 0.106, "hole_barrier_eV": 1.432, "work_function_of_slab_underside_eV": 5.754, "vacuum_level_change_on_adding_sheet_eV": -0.429, "rigid_work_of_separation_J_per_m2": 2.521, "spacing_between_outer_planes_A": 2.116}, "largest_force_eV_per_A": 0.02, "structure_from_learned_potential": {"cell_A": [[8.056, 0.0, 0.0], [0.0, 13.953, 0.0], [0.0, 0.0, 30.347]], "symbols": ["Se", "In", "Se", "In", "Se", "Se", "In", "Se", "In", "Se", "Se", "In", "Se", "In", "Se", "Se", "In", "Se", "In", "Se", "Se", "In", "Se", "In", "Se", "Se", "In", "Se", "In", "Se", "Se", "In", "Se", "In", "Se", "Se", "In", "Se", "In", "Se", "Ir", "Ir", "Ir", "Ir", "Ir", "Ir", "Ir", "Ir", "Ir", "Ir", "Ir", "Ir", "Ir", "Ir", "Ir", "Ir", "Ir", "Ir", "Ir", "Ir", "Ir", "Ir", "Ir", "Ir", "Ir", "Ir", "Ir", "Ir", "Ir", "Ir", "Ir", "Ir", "Ir", "Ir", "Ir", "Ir", "Ir", "Ir", "Ir", "Ir", "Ir", "Ir", "Ir", "Ir", "Ir", "Ir", "Ir", "Ir", "Ir", "Ir", "Ir", "Ir", "Ir", "Ir", "Ir", "Ir", "Ir", "Ir", "Ir", "Ir", "Ir", "Ir", "Ir", "Ir", "Ir", "Ir", "Ir", "Ir", "Ir", "Ir", "Ir", "Ir", "Ir", "Ir", "Ir"], "positions_A": [[5.22, 8.81, 16.908], [5.293, 11.506, 17.302], [5.291, 13.135, 19.622], [7.173, 12.338, 21.74], [5.158, 11.162, 23.031], [9.292, 8.754, 16.652], [9.275, 11.051, 18.346], [9.279, 13.354, 19.97], [11.168, 12.347, 21.853], [9.154, 11.232, 23.171], [7.694, 12.453, 16.538], [7.284, 14.706, 18.397], [7.209, 16.927, 20.066], [9.202, 15.912, 21.96], [7.167, 14.629, 23.114], [5.295, 15.468, 16.562], [5.11, 17.987, 18.245], [5.185, 20.469, 20.052], [7.244, 19.401, 22.05], [5.201, 18.254, 23.331], [10.955, 12.438, 16.562], [11.252, 14.729, 18.396], [11.148, 16.987, 20.114], [13.236, 15.989, 21.999], [11.254, 14.664, 23.157], [9.312, 16.095, 16.521], [9.069, 18.186, 18.29], [9.12, 20.355, 20.026], [11.21, 19.312, 21.975], [9.212, 18.176, 23.347], [7.005, 19.428, 16.682], [7.233, 21.599, 18.349], [7.304, 23.875, 19.892], [9.181, 22.935, 21.774], [7.214, 21.762, 23.211], [11.096, 19.364, 16.899], [11.249, 21.583, 18.406], [11.19, 23.85, 19.92], [13.183, 22.706, 21.886], [11.112, 21.679, 23.165], [5.367, 11.164, 14.476], [5.368, 8.371, 14.547], [5.383, 5.582, 14.522], [5.37, 2.839, 14.514], [5.364, -0.0, 14.526], [2.693, 11.129, 14.49], [2.688, 8.38, 14.516], [2.685, 5.581, 14.538], [2.698, 2.783, 14.522], [2.69, -0.0, 14.509], [-0.011, 11.126, 14.487], [-0.021, 8.376, 14.504], [0.037, 5.582, 14.498], [-0.022, 2.791, 14.495], [-0.007, 0.006, 14.509], [6.713, 12.558, 12.672], [6.713, 9.767, 12.672], [6.713, 6.976, 12.672], [6.713, 4.186, 12.672], [6.713, 1.395, 12.672], [4.028, 12.558, 12.672], [4.028, 9.767, 12.672], [4.028, 6.976, 12.672], [4.028, 4.186, 12.672], [4.028, 1.395, 12.672], [1.343, 12.558, 12.672], [1.343, 9.767, 12.672], [1.343, 6.976, 12.672], [1.343, 4.186, 12.672], [1.343, 1.395, 12.672], [0.0, 0.0, 10.739], [0.0, 11.162, 10.739], [0.0, 8.372, 10.739], [0.0, 5.581, 10.739], [0.0, 2.791, 10.739], [5.37, 0.0, 10.739], [5.37, 11.162, 10.739], [5.37, 8.372, 10.739], [5.37, 5.581, 10.739], [5.37, 2.791, 10.739], [2.685, 0.0, 10.739], [2.685, 11.162, 10.739], [2.685, 8.372, 10.739], [2.685, 5.581, 10.739], [2.685, 2.791, 10.739], [1.343, 1.395, 8.804], [1.343, 12.558, 8.804], [1.343, 9.767, 8.804], [1.343, 6.976, 8.804], [1.343, 4.186, 8.804], [6.713, 1.395, 8.804], [6.713, 12.558, 8.804], [6.713, 9.767, 8.804], [6.713, 6.976, 8.804], [6.713, 4.186, 8.804], [4.028, 1.395, 8.804], [4.028, 12.558, 8.804], [4.028, 9.767, 8.804], [4.028, 6.976, 8.804], [4.028, 4.186, 8.804], [2.685, 2.791, 7.0], [2.685, 0.0, 7.0], [2.685, 11.162, 7.0], [2.685, 8.372, 7.0], [2.685, 5.581, 7.0], [0.0, 2.791, 7.0], [0.0, 0.0, 7.0], [0.0, 11.162, 7.0], [0.0, 8.372, 7.0], [0.0, 5.581, 7.0], [5.37, 2.791, 7.0], [5.37, 0.0, 7.0], [5.37, 11.162, 7.0], [5.37, 8.372, 7.0], [5.37, 5.581, 7.0]]}, "structure_after_dft": {"cell_A": [[8.056, 0.0, 0.0], [0.0, 13.953, 0.0], [0.0, 0.0, 30.347]], "symbols": ["Se", "In", "Se", "In", "Se", "Se", "In", "Se", "In", "Se", "Se", "In", "Se", "In", "Se", "Se", "In", "Se", "In", "Se", "Se", "In", "Se", "In", "Se", "Se", "In", "Se", "In", "Se", "Se", "In", "Se", "In", "Se", "Se", "In", "Se", "In", "Se", "Ir", "Ir", "Ir", "Ir", "Ir", "Ir", "Ir", "Ir", "Ir", "Ir", "Ir", "Ir", "Ir", "Ir", "Ir", "Ir", "Ir", "Ir", "Ir", "Ir", "Ir", "Ir", "Ir", "Ir", "Ir", "Ir", "Ir", "Ir", "Ir", "Ir", "Ir", "Ir", "Ir", "Ir", "Ir", "Ir", "Ir", "Ir", "Ir", "Ir", "Ir", "Ir", "Ir", "Ir", "Ir", "Ir", "Ir", "Ir", "Ir", "Ir", "Ir", "Ir", "Ir", "Ir", "Ir", "Ir", "Ir", "Ir", "Ir", "Ir", "Ir", "Ir", "Ir", "Ir", "Ir", "Ir", "Ir", "Ir", "Ir", "Ir", "Ir", "Ir", "Ir", "Ir", "Ir"], "positions_A": [[5.21, 8.659, 16.934], [5.284, 11.322, 17.211], [5.289, 12.945, 19.653], [7.243, 12.088, 21.773], [5.206, 10.911, 23.018], [9.31, 8.62, 16.634], [9.284, 10.862, 18.35], [9.292, 13.165, 19.989], [11.218, 12.08, 21.807], [9.223, 10.952, 23.159], [7.671, 12.28, 16.623], [7.263, 14.476, 18.407], [7.127, 16.669, 20.094], [9.236, 15.625, 21.917], [7.221, 14.38, 23.139], [5.313, 15.43, 16.577], [5.126, 17.807, 18.286], [5.194, 20.24, 19.955], [7.259, 19.134, 21.938], [5.21, 18.022, 23.232], [10.966, 12.282, 16.644], [11.341, 14.483, 18.43], [11.151, 16.757, 20.032], [13.308, 15.719, 21.955], [11.317, 14.419, 23.091], [9.37, 15.503, 16.153], [9.059, 17.869, 18.187], [9.146, 20.126, 19.961], [11.219, 19.08, 21.89], [9.233, 17.927, 23.242], [6.898, 19.259, 16.577], [7.261, 21.394, 18.278], [7.327, 23.634, 19.902], [9.216, 22.654, 21.74], [7.244, 21.474, 23.145], [11.144, 19.103, 16.818], [11.224, 21.346, 18.332], [11.183, 23.602, 19.918], [13.243, 22.49, 21.821], [11.178, 21.425, 23.103], [5.364, 11.156, 14.416], [5.364, 8.389, 14.534], [5.366, 5.594, 14.537], [5.37, 2.827, 14.51], [5.367, -0.035, 14.522], [2.702, 11.126, 14.491], [2.701, 8.38, 14.513], [2.692, 5.593, 14.498], [2.706, 2.817, 14.498], [2.696, -0.004, 14.53], [-0.02, 11.125, 14.488], [-0.029, 8.375, 14.505], [0.042, 5.591, 14.494], [-0.026, 2.822, 14.487], [-0.015, -0.004, 14.534], [6.713, 12.558, 12.676], [6.713, 9.767, 12.676], [6.713, 6.976, 12.676], [6.713, 4.186, 12.676], [6.713, 1.395, 12.676], [4.028, 12.558, 12.676], [4.028, 9.767, 12.676], [4.028, 6.976, 12.676], [4.028, 4.186, 12.676], [4.028, 1.395, 12.676], [1.343, 12.558, 12.676], [1.343, 9.767, 12.676], [1.343, 6.976, 12.676], [1.343, 4.186, 12.676], [1.343, 1.395, 12.676], [0.0, 0.0, 10.764], [0.0, 11.162, 10.764], [0.0, 8.372, 10.764], [0.0, 5.581, 10.764], [0.0, 2.791, 10.764], [5.37, 0.0, 10.764], [5.37, 11.162, 10.764], [5.37, 8.372, 10.764], [5.37, 5.581, 10.764], [5.37, 2.791, 10.764], [2.685, 0.0, 10.764], [2.685, 11.162, 10.764], [2.685, 8.372, 10.764], [2.685, 5.581, 10.764], [2.685, 2.791, 10.764], [1.343, 1.395, 8.831], [1.343, 12.558, 8.831], [1.343, 9.767, 8.831], [1.343, 6.976, 8.831], [1.343, 4.186, 8.831], [6.713, 1.395, 8.831], [6.713, 12.558, 8.831], [6.713, 9.767, 8.831], [6.713, 6.976, 8.831], [6.713, 4.186, 8.831], [4.028, 1.395, 8.831], [4.028, 12.558, 8.831], [4.028, 9.767, 8.831], [4.028, 6.976, 8.831], [4.028, 4.186, 8.831], [2.685, 2.791, 7.046], [2.685, 0.0, 7.046], [2.685, 11.162, 7.046], [2.685, 8.372, 7.046], [2.685, 5.581, 7.046], [0.0, 2.791, 7.046], [0.0, 0.0, 7.046], [0.0, 11.162, 7.046], [0.0, 8.372, 7.046], [0.0, 5.581, 7.046], [5.37, 2.791, 7.046], [5.37, 0.0, 7.046], [5.37, 11.162, 7.046], [5.37, 8.372, 7.046], [5.37, 5.581, 7.046]]}}, {"contact_thickness": "6 planes", "contact_strains": [0.0295, -0.0093], "area_A2": 112.4, "weight": 0.5, "values": {"electron_barrier_eV": 0.115, "hole_barrier_eV": 1.422, "work_function_of_slab_underside_eV": 5.728, "vacuum_level_change_on_adding_sheet_eV": -0.396, "rigid_work_of_separation_J_per_m2": 2.568, "spacing_between_outer_planes_A": 2.111}, "largest_force_eV_per_A": 0.036, "structure_from_learned_potential": {"cell_A": [[8.056, 0.0, 0.0], [0.0, 13.953, 0.0], [0.0, 0.0, 32.248]], "symbols": ["Se", "In", "Se", "In", "Se", "Se", "In", "Se", "In", "Se", "Se", "In", "Se", "In", "Se", "Se", "In", "Se", "In", "Se", "Se", "In", "Se", "In", "Se", "Se", "In", "Se", "In", "Se", "Se", "In", "Se", "In", "Se", "Se", "In", "Se", "In", "Se", "Ir", "Ir", "Ir", "Ir", "Ir", "Ir", "Ir", "Ir", "Ir", "Ir", "Ir", "Ir", "Ir", "Ir", "Ir", "Ir", "Ir", "Ir", "Ir", "Ir", "Ir", "Ir", "Ir", "Ir", "Ir", "Ir", "Ir", "Ir", "Ir", "Ir", "Ir", "Ir", "Ir", "Ir", "Ir", "Ir", "Ir", "Ir", "Ir", "Ir", "Ir", "Ir", "Ir", "Ir", "Ir", "Ir", "Ir", "Ir", "Ir", "Ir", "Ir", "Ir", "Ir", "Ir", "Ir", "Ir", "Ir", "Ir", "Ir", "Ir", "Ir", "Ir", "Ir", "Ir", "Ir", "Ir", "Ir", "Ir", "Ir", "Ir", "Ir", "Ir", "Ir", "Ir", "Ir", "Ir", "Ir", "Ir", "Ir", "Ir", "Ir", "Ir", "Ir", "Ir", "Ir", "Ir", "Ir", "Ir", "Ir", "Ir"], "positions_A": [[5.246, 8.827, 18.827], [5.301, 11.538, 19.175], [5.303, 13.119, 21.522], [7.194, 12.336, 23.663], [5.177, 11.162, 24.948], [9.308, 8.753, 18.566], [9.287, 11.038, 20.269], [9.302, 13.351, 21.892], [11.175, 12.343, 23.794], [9.165, 11.225, 25.104], [7.723, 12.458, 18.46], [7.3, 14.693, 20.322], [7.253, 16.927, 21.966], [9.219, 15.906, 23.858], [7.17, 14.638, 25.014], [5.314, 15.472, 18.484], [5.141, 17.994, 20.147], [5.217, 20.468, 21.966], [7.26, 19.401, 23.945], [5.213, 18.262, 25.228], [10.942, 12.449, 18.482], [11.278, 14.715, 20.304], [11.198, 16.966, 22.015], [13.236, 15.997, 23.901], [11.264, 14.668, 25.077], [9.321, 16.095, 18.441], [9.101, 18.19, 20.196], [9.17, 20.347, 21.945], [11.213, 19.338, 23.897], [9.224, 18.169, 25.248], [7.055, 19.429, 18.618], [7.256, 21.606, 20.267], [7.323, 23.871, 21.829], [9.203, 22.931, 23.694], [7.242, 21.751, 25.13], [11.127, 19.374, 18.81], [11.275, 21.597, 20.313], [11.203, 23.845, 21.848], [13.21, 22.701, 23.808], [11.136, 21.695, 25.102], [5.368, 11.165, 16.384], [5.368, 8.373, 16.462], [5.382, 5.583, 16.431], [5.369, 2.837, 16.43], [5.364, 0.001, 16.444], [2.693, 11.133, 16.406], [2.69, 8.382, 16.43], [2.684, 5.581, 16.453], [2.698, 2.784, 16.436], [2.689, 0.001, 16.424], [-0.012, 11.128, 16.403], [-0.018, 8.377, 16.42], [0.035, 5.581, 16.412], [-0.022, 2.789, 16.412], [-0.007, 0.004, 16.424], [6.713, 12.558, 14.585], [6.713, 9.767, 14.585], [6.713, 6.976, 14.585], [6.713, 4.186, 14.585], [6.713, 1.395, 14.585], [4.028, 12.558, 14.585], [4.028, 9.767, 14.585], [4.028, 6.976, 14.585], [4.028, 4.186, 14.585], [4.028, 1.395, 14.585], [1.343, 12.558, 14.585], [1.343, 9.767, 14.585], [1.343, 6.976, 14.585], [1.343, 4.186, 14.585], [1.343, 1.395, 14.585], [0.0, 0.0, 12.666], [0.0, 11.162, 12.666], [0.0, 8.372, 12.666], [0.0, 5.581, 12.666], [0.0, 2.791, 12.666], [5.37, 0.0, 12.666], [5.37, 11.162, 12.666], [5.37, 8.372, 12.666], [5.37, 5.581, 12.666], [5.37, 2.791, 12.666], [2.685, 0.0, 12.666], [2.685, 11.162, 12.666], [2.685, 8.372, 12.666], [2.685, 5.581, 12.666], [2.685, 2.791, 12.666], [1.343, 1.395, 10.727], [1.343, 12.558, 10.727], [1.343, 9.767, 10.727], [1.343, 6.976, 10.727], [1.343, 4.186, 10.727], [6.713, 1.395, 10.727], [6.713, 12.558, 10.727], [6.713, 9.767, 10.727], [6.713, 6.976, 10.727], [6.713, 4.186, 10.727], [4.028, 1.395, 10.727], [4.028, 12.558, 10.727], [4.028, 9.767, 10.727], [4.028, 6.976, 10.727], [4.028, 4.186, 10.727], [2.685, 2.791, 8.806], [2.685, 0.0, 8.806], [2.685, 11.162, 8.806], [2.685, 8.372, 8.806], [2.685, 5.581, 8.806], [0.0, 2.791, 8.806], [0.0, 0.0, 8.806], [0.0, 11.162, 8.806], [0.0, 8.372, 8.806], [0.0, 5.581, 8.806], [5.37, 2.791, 8.806], [5.37, 0.0, 8.806], [5.37, 11.162, 8.806], [5.37, 8.372, 8.806], [5.37, 5.581, 8.806], [4.028, 4.186, 7.0], [4.028, 1.395, 7.0], [4.028, 12.558, 7.0], [4.028, 9.767, 7.0], [4.028, 6.976, 7.0], [1.343, 4.186, 7.0], [1.343, 1.395, 7.0], [1.343, 12.558, 7.0], [1.343, 9.767, 7.0], [1.343, 6.976, 7.0], [6.713, 4.186, 7.0], [6.713, 1.395, 7.0], [6.713, 12.558, 7.0], [6.713, 9.767, 7.0], [6.713, 6.976, 7.0]]}, "structure_after_dft": {"cell_A": [[8.056, 0.0, 0.0], [0.0, 13.953, 0.0], [0.0, 0.0, 32.248]], "symbols": ["Se", "In", "Se", "In", "Se", "Se", "In", "Se", "In", "Se", "Se", "In", "Se", "In", "Se", "Se", "In", "Se", "In", "Se", "Se", "In", "Se", "In", "Se", "Se", "In", "Se", "In", "Se", "Se", "In", "Se", "In", "Se", "Se", "In", "Se", "In", "Se", "Ir", "Ir", "Ir", "Ir", "Ir", "Ir", "Ir", "Ir", "Ir", "Ir", "Ir", "Ir", "Ir", "Ir", "Ir", "Ir", "Ir", "Ir", "Ir", "Ir", "Ir", "Ir", "Ir", "Ir", "Ir", "Ir", "Ir", "Ir", "Ir", "Ir", "Ir", "Ir", "Ir", "Ir", "Ir", "Ir", "Ir", "Ir", "Ir", "Ir", "Ir", "Ir", "Ir", "Ir", "Ir", "Ir", "Ir", "Ir", "Ir", "Ir", "Ir", "Ir", "Ir", "Ir", "Ir", "Ir", "Ir", "Ir", "Ir", "Ir", "Ir", "Ir", "Ir", "Ir", "Ir", "Ir", "Ir", "Ir", "Ir", "Ir", "Ir", "Ir", "Ir", "Ir", "Ir", "Ir", "Ir", "Ir", "Ir", "Ir", "Ir", "Ir", "Ir", "Ir", "Ir", "Ir", "Ir", "Ir", "Ir", "Ir"], "positions_A": [[5.207, 8.652, 18.837], [5.278, 11.315, 19.122], [5.286, 12.93, 21.56], [7.235, 12.083, 23.68], [5.198, 10.89, 24.912], [9.309, 8.62, 18.53], [9.276, 10.857, 20.251], [9.281, 13.149, 21.904], [11.21, 12.07, 23.712], [9.215, 10.93, 25.058], [7.663, 12.276, 18.526], [7.259, 14.472, 20.318], [7.112, 16.656, 22.02], [9.227, 15.612, 23.829], [7.218, 14.362, 25.062], [5.311, 15.423, 18.483], [5.115, 17.799, 20.183], [5.19, 20.231, 21.855], [7.251, 19.115, 23.845], [5.202, 18.01, 25.148], [10.963, 12.274, 18.55], [11.33, 14.478, 20.338], [11.138, 16.757, 21.947], [13.312, 15.709, 23.874], [11.314, 14.407, 24.996], [9.368, 15.502, 18.05], [9.05, 17.857, 20.107], [9.13, 20.113, 21.862], [11.21, 19.05, 23.799], [9.221, 17.912, 25.158], [6.897, 19.258, 18.477], [7.255, 21.382, 20.181], [7.322, 23.611, 21.795], [9.205, 22.635, 23.637], [7.235, 21.457, 25.047], [11.12, 19.096, 18.72], [11.22, 21.332, 20.236], [11.17, 23.584, 21.813], [13.235, 22.469, 23.717], [11.169, 21.403, 24.997], [5.364, 11.157, 16.326], [5.363, 8.39, 16.443], [5.368, 5.595, 16.441], [5.371, 2.819, 16.416], [5.367, -0.025, 16.428], [2.704, 11.128, 16.394], [2.7, 8.378, 16.421], [2.693, 5.592, 16.405], [2.703, 2.82, 16.408], [2.697, -0.007, 16.44], [-0.022, 11.128, 16.393], [-0.03, 8.376, 16.414], [0.038, 5.591, 16.4], [-0.022, 2.824, 16.395], [-0.014, -0.011, 16.442], [6.713, 12.558, 14.579], [6.713, 9.767, 14.579], [6.713, 6.976, 14.579], [6.713, 4.186, 14.579], [6.713, 1.395, 14.579], [4.028, 12.558, 14.579], [4.028, 9.767, 14.579], [4.028, 6.976, 14.579], [4.028, 4.186, 14.579], [4.028, 1.395, 14.579], [1.343, 12.558, 14.579], [1.343, 9.767, 14.579], [1.343, 6.976, 14.579], [1.343, 4.186, 14.579], [1.343, 1.395, 14.579], [0.0, 0.0, 12.673], [0.0, 11.162, 12.673], [0.0, 8.372, 12.673], [0.0, 5.581, 12.673], [0.0, 2.791, 12.673], [5.37, 0.0, 12.673], [5.37, 11.162, 12.673], [5.37, 8.372, 12.673], [5.37, 5.581, 12.673], [5.37, 2.791, 12.673], [2.685, 0.0, 12.673], [2.685, 11.162, 12.673], [2.685, 8.372, 12.673], [2.685, 5.581, 12.673], [2.685, 2.791, 12.673], [1.343, 1.395, 10.764], [1.343, 12.558, 10.764], [1.343, 9.767, 10.764], [1.343, 6.976, 10.764], [1.343, 4.186, 10.764], [6.713, 1.395, 10.764], [6.713, 12.558, 10.764], [6.713, 9.767, 10.764], [6.713, 6.976, 10.764], [6.713, 4.186, 10.764], [4.028, 1.395, 10.764], [4.028, 12.558, 10.764], [4.028, 9.767, 10.764], [4.028, 6.976, 10.764], [4.028, 4.186, 10.764], [2.685, 2.791, 8.845], [2.685, 0.0, 8.845], [2.685, 11.162, 8.845], [2.685, 8.372, 8.845], [2.685, 5.581, 8.845], [0.0, 2.791, 8.845], [0.0, 0.0, 8.845], [0.0, 11.162, 8.845], [0.0, 8.372, 8.845], [0.0, 5.581, 8.845], [5.37, 2.791, 8.845], [5.37, 0.0, 8.845], [5.37, 11.162, 8.845], [5.37, 8.372, 8.845], [5.37, 5.581, 8.845], [4.028, 4.186, 7.056], [4.028, 1.395, 7.056], [4.028, 12.558, 7.056], [4.028, 9.767, 7.056], [4.028, 6.976, 7.056], [1.343, 4.186, 7.056], [1.343, 1.395, 7.056], [1.343, 12.558, 7.056], [1.343, 9.767, 7.056], [1.343, 6.976, 7.056], [6.713, 4.186, 7.056], [6.713, 1.395, 7.056], [6.713, 12.558, 7.056], [6.713, 9.767, 7.056], [6.713, 6.976, 7.056]]}}], "notes_on_the_results": {"notes": ["in the first cell, the atoms of the sheet's lowest plane lie from 1.65 to 2.43 Å over the contact's top plane, and the barriers are means over places that differ by up to 0.27 eV", "in the second cell, the atoms of the sheet's lowest plane lie from 1.64 to 2.43 Å over the contact's top plane, and the barriers are means over places that differ by up to 0.28 eV", "the sheet is polar, so its ionisation energy and affinity are those of the side that faces the contact; on the free sheet's far side the vacuum level differs from that side's by +1.36 eV, in r²SCAN", "in the slab's own method the sheet's conduction edge lies at −0.06 eV from the Fermi level, so with 0.1 eV of smearing electrons enter that band and hold the Fermi level there; the electron barrier uses HSE06's edge with its spin–orbit shift, which lies at +0.17 eV from that one", "a bond in the sheet has changed by over 10%, so the barriers only say where the free sheet's edges would lie"]}, "run_times": ["starting structure from the learned potential PET-MAD, 2 runs (115 to 130 atoms): 183 to 191 s each on 16 vCPUs (AMD EPYC).", "r²SCAN+rVV10 relaxation in our DFT code, 2 runs (115 to 130 atoms): 1,787 to 4,381 s each on 60 vCPUs (AMD EPYC, Intel Xeon).", "r²SCAN+rVV10 single point in our DFT code, 2 runs (115 to 130 atoms): 261 to 561 s each on 60 vCPUs (Intel Xeon).", "r²SCAN+rVV10 single points on the whole and its two parts in our DFT code, 2 runs (115 to 130 atoms): 393 to 657 s each on 60 vCPUs (Intel Xeon)."]}